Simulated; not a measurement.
{"title": "Dissociative adsorption, on bare W(110): BCl₃ dissociates at its bond to Cl", "sort": "dissociative adsorption", "process": "Steps of this sort occur in chemical vapour and atomic layer deposition. These molecules and this surface are one of many combinations that were calculated for comparison, and need not be a working process.", "equation": "BCl₃ → BCl₂* + Cl*", "notation": "A star marks what is bound to the surface.", "surface": "bare W(110)", "molecules": ["BCl₃, boron trichloride"], "series": [{"series": "on several surfaces: BCl₃ dissociates at its bond to Cl", "what_changes": "the surface", "here": "bare W(110)"}, {"series": "on bare W(110): MCl₃ dissociates at its bond to Cl", "what_changes": "the central atom M", "here": "B"}, {"series": "on bare W(110): BL₃ dissociates at its bond to L", "what_changes": "the ligand L", "here": "Cl"}], "method": {"slab": "The slab was cut from the bulk crystal, with 4 atomic layers. The lowest 2 are held at the bulk's places. The cell has r²SCAN+rVV10's own lattice constants. For this record DFT relaxed all but the 32 held atoms of the slab's 64 (W₆₄), in a periodic cell of 10.95 by 10.95 Å at 109° (1.13 nm²) that is 22.5 Å high.", "dft": "Plane-wave PAW DFT in our DFT code, with a cutoff of 510 eV (around which the plane waves fade out), a 3×3 mesh of k-points centred on Γ, Gaussian smearing of 0.2 eV and a dipole correction. Each gas is one molecule in a box, at the same cutoff. Structures were converged on r²SCAN+rVV10's own forces, to 0.03 eV/Å unless a doubt says otherwise, by our optimiser, in which a learned potential only chooses the next point. Each energy is then a single point with a search for lower electronic states, magnetic ones included. The values in rev-vdW-DF2 and RPBE are such single points on r²SCAN+rVV10's structures, and not those methods' own minima or saddles. RPBE has no dispersion term, so can put a state that dispersion binds, as it does a large adsorbed molecule, far too high.", "search": "Paths were searched with the potential PET-MAD (PET-MAD-S 1.6, learned from r²SCAN without spin), with D3(BJ) added. From 6 choices of reacting atoms it relaxed 215 poses with the bonds half made, tried to climb from 27 of them to saddles, and drove the bonds from 20 other starts, and found 45 paths, repeats included. The choices were of these sorts: over one W atom; with the molecule's B brought to a W atom bonded to ten W, and its Cl to a W atom bonded to ten W. A second learned potential made 143 further searches for saddles and relaxed 200 poses of the adsorbed gas. 7 of the lowest paths were then tried in DFT. The record gives one that runs downhill from the gas if there is one, and otherwise the lowest, preferring those without side reactions. Each saddle has a negative curvature in DFT, and was followed down on both sides. A lower path, or another reaction altogether, may exist. Any barrier between the gas and the path's start wasn't searched for in DFT.", "zero_point_terms": "They are harmonic, from the vibrations of 6 atoms at and around the reacting bonds, with all the others held. Each is for r²SCAN+rVV10's own states, and needn't suit a method whose value is between others.", "warnings": "The optimiser's points go through the program's interface for dynamics, which can warn of a trajectory's energy whenever the search jumps to an unrelated structure. A real change of electronic state at a given structure shows against its single point, and is then listed as a doubt."}, "known_errors": ["This sort of step missed our check against measurements. Against 10 barriers from the gas to the dissociation of H₂, CH₄ and NH₃ on elemental metals, derived from experiments, r²SCAN+rVV10 was off by 0.34 eV on average (55% of their mean size), and too low in 9. Of 24 differences over 0.3 eV between those cases, r²SCAN+rVV10 had the right sign in 24, and was off by 0.26 eV (35%) on average. Most of the references are for a rigid face, where ours relaxes. That of H₂ on Ru is on the way in from the gas, where ours is a later saddle. No precursor was checked.", "In 97 random steps of this kind, searched with one potential, a second search with twice the tries found a path more than 0.1 eV lower, or one with no barrier, in 16, where barriers averaged 0.9 eV. Three slower ones hadn't ended, and neither search can find a mechanism that wasn't among its routes.", "On our structures, mostly of non-metals, VASP's single points repeated 133 of r²SCAN+rVV10's barriers to 0.008 eV on average (1% of their mean size), and 159 reaction energies to 0.012 eV (1%). A finer k-mesh moved such values by under 0.01 eV on average (under 1%), and by 0.17 eV at most.", "Energies are electronic ones, extrapolated to no smearing, with no zero-point, thermal or entropy terms and no spin–orbit coupling. They hold for this slab and coverage, and the slab's size wasn't varied for this case."], "reacting_bonds": {"site_and_mechanism": "with the molecule's B brought to a W atom bonded to ten W, and its Cl to a W atom bonded to ten W", "bonds_to_break": ["B65–Cl67"], "pairs_that_the_search_drew_together": ["B65–W52", "Cl67–W64"]}, "outcome": "One saddle was found on the path.", "values": [{"quantity": "barrier", "definition": "The energy of the saddle less that of the path's start.", "eV": {"r²SCAN+rVV10": 0.12, "rev-vdW-DF2": 0.12, "RPBE": 0.14}, "agreement": "The slab's 2 methods with dispersion span 0.00 eV, or 0% of r²SCAN+rVV10's value.", "zero_point_term_to_add_eV": {"r²SCAN+rVV10": -0.03}}, {"quantity": "saddle's energy from the gas", "definition": "The energy of the saddle less that of the reactants apart. It's negative where the saddle lies below the gas's level.", "eV": {"r²SCAN+rVV10": -2.23, "rev-vdW-DF2": -1.95, "RPBE": -0.71}, "agreement": "The slab's 2 methods with dispersion agree on the sign, and span 0.28 eV, or 13% of r²SCAN+rVV10's value. RPBE, without dispersion, has the same sign as r²SCAN+rVV10.", "zero_point_term_to_add_eV": {"r²SCAN+rVV10": -0.04}}, {"quantity": "reverse barrier", "definition": "The energy of the saddle less that of the path's end.", "eV": {"r²SCAN+rVV10": 1.03, "rev-vdW-DF2": 0.91, "RPBE": 0.89}, "agreement": "The slab's 2 methods with dispersion span 0.12 eV, or 12% of r²SCAN+rVV10's value.", "zero_point_term_to_add_eV": {"r²SCAN+rVV10": -0.01}}, {"quantity": "adsorption energy", "definition": "The energy of the path's start less that of the reactants apart. It's negative where the gas binds, before it reacts. Only places near the reacting sites were searched.", "eV": {"r²SCAN+rVV10": -2.35, "rev-vdW-DF2": -2.06, "RPBE": -0.85}, "agreement": "The slab's 2 methods with dispersion agree on the sign, and span 0.29 eV, or 12% of r²SCAN+rVV10's value. RPBE, without dispersion, has the same sign as r²SCAN+rVV10.", "zero_point_term_to_add_eV": {"r²SCAN+rVV10": -0.01}}, {"quantity": "reaction energy", "definition": "The energy of the path's end less that of the reactants apart. It's negative where the step releases energy. The product is the minimum in which this path ends, and may not be the lowest.", "eV": {"r²SCAN+rVV10": -3.27, "rev-vdW-DF2": -2.86, "RPBE": -1.6}, "agreement": "The slab's 2 methods with dispersion agree on the sign, and span 0.41 eV, or 13% of r²SCAN+rVV10's value. RPBE, without dispersion, has the same sign as r²SCAN+rVV10.", "zero_point_term_to_add_eV": {"r²SCAN+rVV10": -0.03}}, {"quantity": "reaction energy to the lowest product found", "definition": "The same equation's energy, to the lowest product of a separate search over sites and conformers, which a learned potential proposed and DFT relaxed. No path to that product was calculated. This case's series take this value. Its route or site, before it relaxed: over one W atom. In it B65 is bonded to Cl68, Cl67, W62 and W63; Cl66 is bonded to W52, W64 and W49.", "eV": {"r²SCAN+rVV10": -3.43, "rev-vdW-DF2": -3.02, "RPBE": -1.64}, "agreement": "The slab's 2 methods with dispersion agree on the sign, and span 0.41 eV, or 12% of r²SCAN+rVV10's value. RPBE, without dispersion, has the same sign as r²SCAN+rVV10."}], "rate_constants": {"about": "log₁₀ of rates in s⁻¹ over one saddle at one site, by harmonic transition-state theory. Each takes its method's energies, and r²SCAN+rVV10's quantum vibrations of the atoms that the zero-point terms cover, with those under 50 cm⁻¹ raised to that. The spread is that of the methods with dispersion. It isn't the whole error, since tunnelling, other paths, anharmonic motion and the other atoms' entropy are left out. None is given where a barrier is too low for the theory, or from a molecule that the method binds by under 3kT. They haven't been checked against measurements, and aren't rates of growth or etching.", "tables": [{"of": "From the path's start over the saddle. The molecule can desorb instead, so this doesn't rank gases by how readily they react.", "rates": [{"celsius": 100, "log10_per_second": {"r²SCAN+rVV10": 11.7, "rev-vdW-DF2": 11.8, "RPBE": 11.4}, "spread_in_decades": 0.1}, {"celsius": 200, "log10_per_second": {"r²SCAN+rVV10": 12.1, "rev-vdW-DF2": 12.1, "RPBE": 11.8}, "spread_in_decades": 0.0}]}, {"of": "Backwards from the path's end over the saddle.", "rates": [{"celsius": 100, "log10_per_second": {"r²SCAN+rVV10": -1.4, "rev-vdW-DF2": 0.2, "RPBE": 0.4}, "spread_in_decades": 1.6}, {"celsius": 200, "log10_per_second": {"r²SCAN+rVV10": 1.5, "rev-vdW-DF2": 2.8, "RPBE": 3.0}, "spread_in_decades": 1.3}, {"celsius": 300, "log10_per_second": {"r²SCAN+rVV10": 3.4, "rev-vdW-DF2": 4.5, "RPBE": 4.6}, "spread_in_decades": 1.1}, {"celsius": 400, "log10_per_second": {"r²SCAN+rVV10": 4.8, "rev-vdW-DF2": 5.7, "RPBE": 5.8}, "spread_in_decades": 0.9}]}]}, "states": {"about": "All of these are r²SCAN+rVV10's, unless a key names another method. An atom's number is its place in the cell, and a bonded neighbour is any atom within about 1.3 times the sum of the covalent radii, which at a saddle can be a mere contact. Energies count from the surface before the step, with any arriving gas far away. An imaginary wavenumber is from DFT's curvature along a direction that the optimiser's model gave, so its size is a lower limit. Where a molecule has no bound empty level, its LUMO is a state of its box. A d band's centre is taken from 10 eV below the Fermi level to 5 eV above. The dipole is the whole cell's, and is positive where its positive end is on top.", "in_order": [{"state": "the surface before the step", "is": "a minimum", "bonded_neighbours_Å": {"W52": "10 W at 2.68 to 3.16", "W64": "10 W at 2.68 to 3.16"}, "bader_charges_e": {"W52": -0.06, "W64": -0.06}, "work_function_eV": 4.99, "d_band_centres_from_the_fermi_level_eV": {"W52": -0.2, "W64": -0.2}, "dipole_e_Å": 0.06}, {"state": "the arriving gas", "is": "a molecule of BCl₃", "lengths_Å": {"B65–Cl67": 1.74}, "bonded_neighbours_Å": {"B65": "Cl66 1.74, Cl67 1.74, Cl68 1.74", "Cl67": "B65 1.74"}, "bader_charges_e": {"B65": 2.12, "Cl67": -0.71}, "homo_lumo_gap_eV": {"r²SCAN+rVV10": 5.6}}, {"state": "the path's start", "is": "a minimum", "energy_eV": -2.35, "lengths_Å": {"B65–Cl67": 1.89, "B65–W52": 2.37, "Cl67–W64": 3.64}, "bonded_neighbours_Å": {"W52": "B65 2.37, Cl67 2.60, 10 W at 2.72 to 3.19", "W64": "10 W at 2.66 to 3.19", "B65": "Cl66 1.89, Cl68 1.89, Cl67 1.89, W52 2.37", "Cl67": "B65 1.89, W52 2.60"}, "bader_charges_e": {"W52": 0.25, "W64": -0.04, "B65": 1.08, "Cl67": -0.66, "sum over the atoms from the gas": -0.93}, "work_function_eV": 4.61, "dipole_e_Å": 0.29, "other_bonds_since_the_reactants": "W51–Cl66, W52–Cl67 and W56–Cl68 formed"}, {"state": "the saddle", "is": "a saddle", "energy_eV": -2.23, "lengths_Å": {"B65–Cl67": 2.22, "B65–W52": 2.31, "Cl67–W64": 3.3}, "imaginary_wavenumber_per_cm": 273, "bonded_neighbours_Å": {"W52": "B65 2.31, Cl67 2.52, 10 W at 2.70 to 3.20", "W64": "10 W at 2.67 to 3.18", "B65": "Cl66 1.86, Cl68 1.86, Cl67 2.22, W52 2.31", "Cl67": "B65 2.22, W52 2.52"}, "bader_charges_e": {"W52": 0.31, "W64": -0.01, "B65": 0.85, "Cl67": -0.55, "sum over the atoms from the gas": -1.08}, "work_function_eV": 4.69, "dipole_e_Å": 0.25, "other_bonds_since_the_reactants": "W51–Cl66 and W56–Cl68 formed"}, {"state": "the path's end", "is": "a minimum", "energy_eV": -3.27, "lengths_Å": {"B65–Cl67": 3.48, "B65–W52": 2.45, "Cl67–W64": 2.57}, "bonded_neighbours_Å": {"W52": "B65 2.45, Cl67 2.51, 10 W at 2.70 to 3.20", "W64": "Cl67 2.57, 10 W at 2.70 to 3.19", "B65": "Cl66 1.87, Cl68 1.87, W56 2.29, W51 2.30, W52 2.45", "Cl67": "W52 2.51, W49 2.57, W64 2.57"}, "bader_charges_e": {"W52": 0.35, "W64": 0.09, "B65": 0.48, "Cl67": -0.63, "sum over the atoms from the gas": -1.49}, "work_function_eV": 4.68, "dipole_e_Å": 0.25, "other_bonds_since_the_reactants": "W49–Cl67, W51–B65, W51–Cl66, W52–Cl67, W56–B65 and W56–Cl68 formed"}]}, "structures": {"about": "Positions in Å of the reacting groups and the atoms that hold them, with the vacuum along +z. The slab is periodic in its plane, so two bonded atoms may be printed a cell apart. The minima and saddles are r²SCAN+rVV10's.", "the path's start": "W49 3.65 5.18 12.62; W51 5.46 -0.03 12.73; W52 4.57 2.58 12.70; W56 7.33 2.60 12.73; W64 1.81 2.57 12.62; B65 5.73 1.76 14.60; Cl66 5.58 0.00 15.28; Cl67 4.29 2.77 15.28; Cl68 7.34 2.48 15.28", "the saddle": "W49 3.65 5.17 12.64; W51 5.47 -0.03 12.73; W52 4.57 2.58 12.66; W56 7.33 2.60 12.73; W64 1.81 2.58 12.64; B65 5.74 1.75 14.47; Cl66 5.41 0.12 15.31; Cl67 4.00 2.98 15.08; Cl68 7.17 2.61 15.31", "the path's end": "W49 3.66 5.17 12.68; W51 5.45 -0.05 12.71; W52 4.62 2.54 12.67; W56 7.34 2.62 12.71; W64 1.82 2.57 12.68; B65 6.12 1.48 14.29; Cl66 5.42 0.09 15.32; Cl67 3.28 3.49 14.58; Cl68 7.18 2.62 15.32"}, "run_times": ["search for the step's paths with the learned potential PET-MAD and D3(BJ) (68 atoms): 745 s on 16 vCPUs (AMD EPYC).", "first guesses at the step's saddles with the learned potential PET-MAD and D3(BJ) (68 atoms): 209 s on 16 vCPUs (AMD EPYC).", "searches for saddles and their ends with a learned potential, and not DFT, 3 runs (68 atoms): 10 to 17 s each on one shared H100.", "turning groups about their bonds, with no energies: 2 s on 4 vCPUs (AMD EPYC).", "relaxations with a learned potential, and not DFT, 2 runs (68 atoms): 36 to 37 s each on one shared H100.", "checks of the proposed structures with the learned potential PET-MAD and D3(BJ), 2 runs (68 atoms): 25 to 62 s each on 8 vCPUs (AMD EPYC, Intel Xeon).", "r²SCAN+rVV10 relaxation in our DFT code, with the learned potential PET-MAD choosing the steps, 7 runs (64 to 68 atoms): 97 to 346 s each on 16 vCPUs (AMD EPYC, Intel Xeon).", "r²SCAN+rVV10 single point in our DFT code, with a search for lower electronic states, 10 runs (64 to 68 atoms): 439 to 2,262 s each on 16 vCPUs (AMD EPYC, Intel Xeon).", "r²SCAN+rVV10 relaxation of a molecule in our DFT code, with the learned potential PET-MAD choosing the steps (4 atoms): 14 s on 8 vCPUs (AMD EPYC).", "r²SCAN+rVV10 single point of a molecule in our DFT code, with a search for lower electronic states (4 atoms): 14 s on 8 vCPUs (AMD EPYC).", "r²SCAN+rVV10 search for saddles and their ends in our DFT code, with the learned potential PET-MAD choosing the steps (68 atoms): 5,677 s on 16 vCPUs (Intel Xeon).", "search for the lowest product with the learned potential PET-MAD and D3(BJ) (68 atoms): 132 s on 16 vCPUs (AMD EPYC).", "rev-vdW-DF2 single point in our DFT code, with a search for lower electronic states, 2 runs (64 to 68 atoms): 217 to 319 s each on 16 vCPUs (AMD EPYC).", "RPBE single point in our DFT code, with a search for lower electronic states, 2 runs (64 to 68 atoms): 375 to 641 s each on 16 vCPUs (AMD EPYC, Intel Xeon).", "rev-vdW-DF2 single point of a molecule in our DFT code, with a search for lower electronic states (4 atoms): 19 s on 8 vCPUs (AMD EPYC).", "RPBE single point of a molecule in our DFT code, with a search for lower electronic states (4 atoms): 11 s on 8 vCPUs (AMD EPYC).", "rev-vdW-DF2 single points on 3 structures in our DFT code, with a search for lower electronic states (68 atoms): 1,370 s on 16 vCPUs (Intel Xeon).", "RPBE single points on 3 structures in our DFT code, with a search for lower electronic states (68 atoms): 1,470 s on 16 vCPUs (Intel Xeon).", "r²SCAN+rVV10 force constants by finite differences in our DFT code, 4 runs (64 to 68 atoms): 410 to 1,225 s each on 16 vCPUs (AMD EPYC, Intel Xeon).", "r²SCAN+rVV10 force constants by finite differences in our DFT code (4 atoms): 71 s on 8 vCPUs (AMD EPYC)."]}